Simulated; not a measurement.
{"material": "amorphous SiO₂/largely crystalline HfO₂ with an oxide layer of 50% Ce and 50% Sr", "family": "dipole layers between amorphous silica and largely crystalline hafnia", "design": {"dopant": "Sr", "codopant": "Ce", "share": 50}, "added_cations_1e14_per_cm2": {"Ce": 3.63, "Sr": 3.63}, "method": "Learned potentials made this structure. NEP89 quenched the two films, and PET-MAD relaxed them, and then, with every mass set to 25 u, melted the middle of the stack at 5000 K, held it at 3200 K for 4.5 ps, cooled it to 1400 K in 9 ps and then to 100 K, and relaxed it. r²SCAN at 500 eV (PAW, Γ point, dipole correction) then relaxed it for up to 12 steps, towards 0.12 eV/Å. Atoms tagged 0 stayed where the potentials put them, and those tagged 2 moved as one body. The undoped stacks' and crystalline oxides' values were calculated beforehand in the DFT code, with the same PAW files. A threshold shift is the vacuum step of a blank, which is the same stack with a layer of HfO₂, less this stack's.", "check_against_measurements": "This method missed its check: for six elements, differences between mean shifts were 0.32 V off, where 0.25 was allowed and predicting no change gives 0.44. That supports a large change's direction, and not its size. The other quantities are unchecked. No measured shift was compared for Ce. Measured with Sr alone, in other stacks: the most negative of five caps of unknown dose (Kirsch et al., Applied Physics Letters, 2008), whose shifts were 0.25 to 0.6 V in size (Sivasubramani et al., VLSI Symposium 2007).", "limits": "There is no silicon channel, gate metal or fixed charge, and the layer was put at the interface by hand. The potentials have no explicit long-range electrostatics. PET-MAD's energies favour large dipoles more than r²SCAN's do, so it probably exaggerates differences between layers. The slab's free faces can set its gap. The melt's height is fixed by an assumed volume for each oxide, which the added thickness mostly repeats.", "note": "This is one small glass. Its step scatters from glass to glass by 0.6 to 1.2 V, depending on the layer, so only the mean of many is a prediction. A state's shares are as the DFT code divides it among the atoms, and another division would give other shares.", "zero_of_the_shifts": "The blank only adds HfO₂ to HfO₂, which should shift nothing, yet its vacuum step lies 0.26 ± 0.05 V from that of the stack with no layer, for an unknown cause. So the zero of these shifts is unsure by about that much, and those from the blank were mostly more negative than the measured ones.", "threshold_shift_of_all_cells_V": {"mean": -0.709, "standard_error": 0.071, "cells": 123, "mean_from_the_stack_with_no_layer": -0.44}, "r2SCAN": {"vacuum_step_hafnia_less_silica_eV": -1.241, "slab_gap_eV": 1.584, "highest_filled_state_shares": {"O": 0.92, "Si": 0.05, "Hf": 0.0, "Ce": 0.0, "Sr": 0.03}, "lowest_empty_state_shares": {"O": 0.04, "Si": 0.0, "Hf": 0.0, "Ce": 0.96, "Sr": 0.0}, "threshold_shift_V": 0.273, "largest_force_left_eV_per_angstrom": 0.856, "dopants": {"Ce": {"effective_coordination_number": 4.95, "oxygen_bond_angstrom": 2.222, "share_of_its_oxygens_on_Si": 0.25, "share_of_its_oxygens_on_Hf": 0.56}, "Sr": {"effective_coordination_number": 5.25, "oxygen_bond_angstrom": 2.553, "share_of_its_oxygens_on_Si": 0.2, "share_of_its_oxygens_on_Hf": 0.65}}, "Si_O_Si_bridges": 42, "oxygens_on_one_Si": 12, "O_O_bonds": 0}, "structure_from_the_learned_potentials": {"cell_angstrom": [10.5, 10.5, 30.0], "elements": "O O O Si O O Si O O Si Si Si O O Si Si O Si O Si O Si Si Si O O Si O Si O O O Si Si O O Si O O Si O O Si O O O O O O O O O O Si O Si Si O O Si O O O O O O O O Si O O O O Hf Hf O O O O O O O O Hf Hf O O Hf O O O Hf O O O O Hf Hf O O O O Hf O Hf O O O Hf O Hf Hf O O O O O Hf Hf Hf O O O Hf Hf O O Hf O Hf O O O Hf O Hf O O O O Hf O Hf O Ce Sr O O O O O Sr Ce O O Sr Ce O Sr O O Ce O O", "tags": "01101111001111000100001000001101110101111011110100001100111001111000101021211221222121121211111111222211122221221211122112212211122222112112221111111111111111111111", "positions_angstrom": [[9.99, 1.163, 5.649], [6.849, 0.945, 11.33], [6.684, 3.609, 18.782], [6.334, 0.602, 7.439], [10.307, 8.155, 9.559], [8.034, 5.576, 13.172], [8.447, 4.214, 12.278], [0.376, 9.344, 11.696], [8.33, 4.993, 8.142], [7.31, 4.896, 9.406], [0.062, 1.662, 9.534], [4.277, 8.75, 10.094], [8.325, 9.399, 10.755], [0.584, 2.722, 10.625], [10.016, 8.405, 8.03], [2.273, 7.023, 7.259], [2.165, 5.665, 6.361], [8.789, 7.01, 13.272], [5.89, 4.426, 8.725], [10.462, 2.546, 6.438], [2.137, 4.033, 8.43], [7.879, 7.685, 6.216], [3.222, 0.321, 13.568], [8.198, 4.75, 6.525], [9.816, 9.944, 7.529], [5.176, 10.099, 6.887], [4.969, 8.501, 7.109], [7.59, 0.715, 6.42], [5.256, 0.86, 11.603], [6.564, 6.121, 10.247], [8.616, 7.689, 7.653], [3.146, 9.665, 14.664], [0.907, 3.983, 11.542], [9.667, 8.549, 10.968], [2.608, 6.528, 8.784], [8.083, 4.176, 10.653], [9.007, 10.452, 6.204], [4.863, 0.287, 13.131], [3.96, 5.1, 10.332], [7.789, 0.314, 10.194], [2.463, 0.138, 12.141], [3.49, 7.952, 6.664], [5.124, 6.024, 11.014], [9.304, 7.216, 11.751], [9.051, 1.27, 9.931], [2.466, 7.28, 14.0], [8.546, 9.016, 5.452], [10.097, 4.431, 12.373], [6.987, 0.029, 8.804], [0.841, 7.789, 7.308], [8.214, 6.169, 5.682], [1.482, 3.083, 6.077], [4.655, 7.601, 11.201], [3.785, 8.766, 18.397], [6.249, 7.796, 6.371], [5.566, 3.624, 7.326], [2.546, 5.153, 9.558], [7.83, 8.19, 13.829], [1.106, 0.434, 9.737], [2.477, 4.132, 6.846], [10.492, 2.224, 8.021], [7.956, 3.021, 13.152], [4.798, 10.214, 10.528], [4.595, 2.309, 11.592], [5.18, 5.478, 12.544], [5.664, 2.043, 7.639], [4.088, 3.887, 6.698], [4.992, 8.235, 8.698], [1.674, 9.964, 10.913], [6.736, 4.058, 6.278], [1.317, 5.216, 10.583], [9.41, 3.754, 6.095], [3.516, 0.391, 22.534], [8.123, 2.225, 18.882], [2.103, 5.648, 23.019], [4.611, 5.132, 20.17], [2.233, 9.344, 20.964], [8.724, 2.149, 24.499], [8.726, 9.145, 24.5], [1.629, 5.605, 20.957], [0.988, 0.398, 22.734], [6.239, 3.899, 22.734], [0.666, 9.149, 24.546], [6.802, 7.01, 16.714], [10.02, 0.397, 24.126], [10.262, 8.614, 20.746], [5.477, 2.672, 14.956], [2.104, 9.148, 23.019], [6.794, 0.873, 18.008], [8.725, 5.649, 24.501], [1.318, 4.047, 18.594], [0.581, 3.751, 20.404], [4.664, 1.887, 20.156], [9.909, 2.067, 20.245], [7.164, 5.87, 20.908], [6.028, 5.785, 15.317], [5.608, 6.748, 19.845], [5.74, 3.474, 20.468], [8.767, 7.392, 22.542], [3.474, 9.146, 24.492], [8.768, 0.393, 22.543], [0.666, 2.149, 24.547], [9.618, 10.499, 20.732], [7.59, 7.423, 18.925], [1.925, 8.339, 15.622], [6.24, 0.4, 22.734], [3.514, 3.895, 22.536], [0.986, 3.898, 22.731], [4.767, 7.398, 24.121], [1.966, 2.106, 20.884], [7.356, 9.149, 23.027], [2.102, 2.149, 23.019], [7.747, 9.405, 20.762], [5.914, 2.148, 24.547], [8.471, 5.931, 16.559], [5.494, 6.239, 17.972], [5.67, 8.292, 15.533], [4.767, 0.397, 24.119], [10.02, 3.897, 24.125], [9.034, 9.126, 15.239], [7.869, 8.876, 16.838], [0.989, 7.397, 22.733], [6.241, 7.399, 22.736], [1.522, 7.496, 20.336], [4.767, 3.898, 24.12], [5.914, 5.647, 24.548], [3.144, 10.218, 18.64], [7.34, 9.616, 18.716], [3.378, 4.968, 14.933], [7.354, 2.149, 23.026], [3.472, 2.146, 24.49], [3.474, 5.649, 24.491], [0.667, 5.647, 24.546], [10.02, 7.397, 24.125], [3.404, 8.216, 16.941], [8.946, 6.907, 20.291], [3.516, 7.394, 22.534], [3.324, 7.48, 19.345], [9.085, 0.134, 18.849], [8.765, 3.896, 22.543], [7.355, 5.649, 23.028], [5.914, 9.15, 24.547], [3.207, 0.659, 20.43], [9.531, 4.969, 19.894], [4.237, 3.364, 13.552], [3.346, 5.261, 17.585], [5.363, 8.828, 18.88], [2.764, 1.697, 14.246], [8.558, 0.442, 15.015], [10.059, 7.201, 14.29], [0.227, 4.104, 15.486], [6.09, 0.357, 15.465], [10.209, 5.136, 17.482], [1.338, 6.46, 16.37], [0.153, 7.018, 18.963], [7.572, 3.855, 15.349], [1.3, 5.427, 14.306], [2.654, 8.926, 10.126], [0.118, 1.664, 15.635], [0.41, 9.602, 15.797], [7.328, 2.218, 20.916], [4.778, 7.012, 14.168], [2.052, 3.911, 12.674], [9.149, 3.001, 17.376]]}, "structure_after_r2SCAN": {"cell_angstrom": [10.5, 10.5, 30.0], "elements": "O O O Si O O Si O O Si Si Si O O Si Si O Si O Si O Si Si Si O O Si O Si O O O Si Si O O Si O O Si O O Si O O O O O O O O O O Si O Si Si O O Si O O O O O O O O Si O O O O Hf Hf O O O O O O O O Hf Hf O O Hf O O O Hf O O O O Hf Hf O O O O Hf O Hf O O O Hf O Hf Hf O O O O O Hf Hf Hf O O O Hf Hf O O Hf O Hf O O O Hf O Hf O O O O Hf O Hf O Ce Sr O O O O O Sr Ce O O Sr Ce O Sr O O Ce O O", "tags": "01101111001111000100001000001101110101111011110100001100111001111000101021211221222121121211111111222211122221221211122112212211122222112112221111111111111111111111", "positions_angstrom": [[9.99, 1.163, 5.649], [6.845, 0.75, 11.413], [5.8, 3.635, 18.9], [6.334, 0.602, 7.439], [10.306, 8.08, 9.554], [8.097, 5.536, 13.216], [8.435, 4.182, 12.258], [0.39, 9.315, 11.682], [8.33, 4.993, 8.142], [7.31, 4.896, 9.406], [0.015, 1.63, 9.514], [4.241, 8.72, 10.064], [8.356, 9.334, 10.687], [0.59, 2.676, 10.582], [10.016, 8.405, 8.03], [2.273, 7.023, 7.259], [2.165, 5.665, 6.361], [8.792, 7.003, 13.345], [5.89, 4.426, 8.725], [10.462, 2.546, 6.438], [2.137, 4.033, 8.43], [7.879, 7.685, 6.216], [3.153, -0.032, 13.444], [8.198, 4.75, 6.525], [9.816, 9.944, 7.529], [5.176, 10.099, 6.887], [4.969, 8.501, 7.109], [7.59, 0.715, 6.42], [5.263, 0.602, 11.7], [6.558, 6.108, 10.263], [8.616, 7.689, 7.653], [2.61, 9.091, 14.087], [0.915, 3.882, 11.56], [9.691, 8.5, 10.969], [2.608, 6.528, 8.784], [8.116, 4.194, 10.632], [9.007, 10.452, 6.204], [4.784, -0.355, 13.021], [3.98, 5.042, 10.282], [7.78, 0.255, 10.205], [2.401, 0.33, 12.01], [3.49, 7.952, 6.664], [5.106, 5.972, 11.008], [9.317, 7.222, 11.83], [9.003, 1.272, 9.947], [2.5, 6.575, 14.292], [8.546, 9.016, 5.452], [10.091, 4.321, 12.384], [6.987, 0.029, 8.804], [0.841, 7.789, 7.308], [8.214, 6.169, 5.682], [1.482, 3.083, 6.077], [4.598, 7.556, 11.169], [3.077, 8.864, 18.376], [6.249, 7.796, 6.371], [5.566, 3.624, 7.326], [2.546, 5.141, 9.561], [7.726, 8.097, 13.894], [1.027, 0.372, 9.652], [2.477, 4.132, 6.846], [10.492, 2.224, 8.021], [7.818, 3.005, 13.06], [4.778, 10.19, 10.432], [4.629, 2.043, 11.945], [5.105, 5.466, 12.536], [5.664, 2.043, 7.639], [4.088, 3.887, 6.698], [4.992, 8.235, 8.698], [1.638, 9.98, 10.862], [6.736, 4.058, 6.278], [1.382, 5.148, 10.668], [9.41, 3.754, 6.095], [2.727, 0.414, 22.624], [7.263, 2.29, 19.029], [1.314, 5.671, 23.109], [3.806, 5.204, 20.172], [1.441, 9.368, 21.041], [7.935, 2.172, 24.588], [7.937, 9.168, 24.589], [0.829, 5.641, 21.035], [0.199, 0.422, 22.823], [5.45, 3.923, 22.824], [-0.123, 9.172, 24.635], [6.194, 6.965, 16.686], [9.231, 0.421, 24.216], [9.493, 8.583, 20.798], [5.466, 2.669, 15.032], [1.315, 9.171, 23.109], [6.086, 0.865, 18.115], [7.936, 5.673, 24.591], [0.582, 3.893, 18.731], [-0.212, 3.734, 20.534], [3.8, 2.028, 20.292], [9.076, 2.083, 20.376], [6.367, 5.885, 20.984], [5.497, 5.831, 15.2], [4.871, 6.779, 19.779], [4.924, 3.573, 20.63], [7.978, 7.416, 22.631], [2.685, 9.169, 24.582], [7.979, 0.416, 22.632], [-0.123, 2.172, 24.636], [8.871, 10.494, 20.815], [6.874, 7.41, 19.008], [1.432, 8.004, 15.475], [5.451, 0.424, 22.823], [2.726, 3.918, 22.625], [0.198, 3.921, 22.821], [3.979, 7.421, 24.21], [1.142, 2.082, 20.986], [6.567, 9.172, 23.116], [1.313, 2.172, 23.108], [7.011, 9.484, 20.811], [5.125, 2.171, 24.637], [7.978, 6.063, 16.539], [4.808, 6.236, 17.917], [5.234, 8.361, 15.516], [3.978, 0.42, 24.209], [9.231, 3.92, 24.215], [8.658, 9.032, 15.48], [7.299, 8.83, 16.946], [0.2, 7.42, 22.822], [5.452, 7.423, 22.825], [0.796, 7.513, 20.345], [3.979, 3.921, 24.21], [5.125, 5.671, 24.638], [2.44, 10.309, 18.732], [6.684, 9.598, 18.759], [2.673, 3.97, 15.415], [6.565, 2.172, 23.115], [2.684, 2.169, 24.579], [2.686, 5.672, 24.58], [-0.122, 5.67, 24.635], [9.231, 7.42, 24.214], [2.77, 8.479, 16.861], [8.197, 6.87, 20.373], [2.728, 7.417, 22.624], [2.572, 7.584, 19.308], [8.442, 0.14, 18.887], [7.976, 3.92, 22.632], [6.566, 5.672, 23.117], [5.125, 9.173, 24.636], [2.439, 0.679, 20.532], [8.771, 4.954, 19.96], [4.102, 3.247, 13.726], [2.889, 4.77, 17.75], [4.665, 8.847, 18.879], [3.215, 1.21, 14.461], [8.244, 0.364, 15.348], [10.047, 7.186, 14.386], [-0.38, 3.84, 15.726], [5.678, 0.393, 15.596], [9.645, 5.16, 17.58], [0.972, 6.189, 16.509], [-0.589, 7.003, 19.002], [7.422, 3.943, 15.209], [1.038, 4.867, 14.561], [2.625, 8.91, 10.132], [-0.521, 1.462, 16.676], [0.034, 9.339, 16.07], [6.489, 2.269, 21.024], [4.556, 7.275, 13.886], [1.98, 3.64, 12.741], [8.362, 3.092, 17.602]]}, "run_times": ["melt and quench of 2 cells with the learned potential PET-MAD, 64 runs (164 atoms): 2,319 to 6,924 s each on 4 vCPUs (AMD EPYC, Intel Xeon).", "r²SCAN relaxation, 128 runs (164 atoms): 512 to 8,379 s each on 16 vCPUs (AMD EPYC, Intel Xeon).", "HSE06 single point, 4 runs (164 atoms): 915 to 1,430 s each on 16 vCPUs (Intel Xeon)."]}